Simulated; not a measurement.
{"material": "amorphous As₅₀Te₄₂Se₈", "nominal_atomic_percent": {"As": 50.0, "Se": 8.0, "Te": 42.0}, "how_its_cells_were_made": "A learned potential (a NEP) cooled 6 melts of about 100 atoms (starting temperature 1200 K) at 0.7 K/ps, under 0.3 GPa, and another, PET-MAD, annealed them. VASP, in r²SCAN+rVV10 without spin, then relaxed each glass's atoms and volume at 0 K. The melts were cooled under a load, which was chosen to bring six trial glasses near their measured densities. So fast a quench leaves more disorder than a real glass has, and the composition may really crystallise or unmix.", "cells": 6, "density": {"method": "The volume that VASP's r²SCAN+rVV10 gave after the learned potential's quench.", "known_error": "It was about 4% under the measured density in 32 chalcogenide glasses and films.", "g_per_cm3": 5.2}, "thermal_conductivity": {"method": "Calculated by the harmonic theory of Allen and Feldman, in r²SCAN+rVV10 without spin, by our plane-wave PAW DFT code. That relaxed each cell's atoms again at its volume, to 0.003 eV/Å, and found its force constants by perturbation theory, at 300 eV and Γ. They were interpolated to 4×4×4 wavevectors, with the long-ranged forces of the Born charges. Those forces are left out in cells 2, 3, 4 and 5, and the levels there are smeared by 0.05 eV. A mode's diffusivity sums its couplings to the others by the heat flux, and we gave that sum's delta function a Gaussian's standard deviation of 0.32 to 0.34 meV, which is four spacings of the lower half of the modes. The modes have Bose–Einstein statistics, and the structure is frozen at every temperature. Anharmonicity, the long free paths of sound waves, any electrons' heat and a film's interfaces are left out.", "known_error": "It usually reads low, and it failed its check on changes. For about 35 chalcogenide glasses and films at room temperature, it gave a median of about 0.75 of the measured value, and 0.6 to 1.15 for eight in ten. Most bulk selenides read about 0.7, as did Ge₂Sb₂Te₅, the best-measured film, while one laboratory's films and two Te-rich glasses mostly read high. It followed the changes among bulk Ge–Ga–Se glasses, but among like tellurides it did worse than assuming none. Other temperatures are unchecked, and many such glasses soften or crystallise below 600 K.", "numerical_tests": "In tests on about ten chalcogenide cells, another k-point moved the value at 300 K by up to 4%, and the recommended 500 eV by about 1% at most. Leaving out the Born charges' forces lowered it by 2 to 6%. VASP's force constants, with our own sum, gave 7% more in one cell. Twice the atoms moved GeSe₂'s by −1 ± 3%.", "cautions": ["Some of these results are doubtful; see the notes after them."], "at_300_k_w_per_m_k": 0.135, "its_standard_error_over_the_cells": 0.004, "by_cell_at_300_k_w_per_m_k": {"1": 0.131, "2": 0.133, "3": 0.15, "4": 0.128, "5": 0.125, "6": 0.14}, "thermal_diffusivity_at_300_k_mm2_per_s": 0.105, "by_temperature_w_per_m_k": {"100 K": 0.126, "150 K": 0.131, "200 K": 0.133, "250 K": 0.134, "300 K": 0.135, "400 K": 0.135, "500 K": 0.136, "600 K": 0.136}, "notes_on_the_results": {"cautions": ["In cells 1, 3, 4 and 6, some interpolated modes away from Γ are imaginary, and are left out.", "Cell 3: Its response to a field was very uneven, or off by over 10% by the program's estimate, so it was run again without the field.", "Cell 4: Its response to a field was very uneven, or off by over 10% by the program's estimate, so it was run again without the field.", "Cell 5: Its response to a field was very uneven, or off by over 10% by the program's estimate, so it was run again without the field."]}}, "minimum_thermal_conductivity": {"method": "Cahill and Pohl's formula, for comparison, with the speeds of sound from Voigt's averages of VASP's r²SCAN+rVV10 elastic constants. For those a learned potential proposed how the ions follow a strain.", "known_error": "It reads high. For about 35 chalcogenides, the value at 300 K was a median 1.3 times the measured one, and 1.1 to 2.1 for eight in ten. Such cells' Young's moduli average about 14% under the measured ones, so the speeds are probably a little low.", "longitudinal_and_transverse_speeds_km_per_s": [2.22, 1.21], "at_300_k_w_per_m_k": 0.26, "at_high_temperature_w_per_m_k": 0.26}, "thermodynamics": {"method": "Our harmonic sums over the same r²SCAN+rVV10 modes of our DFT code, at constant volume.", "known_error": "They weren't checked against measurements. They leave out anharmonicity, expansion, the glass transition and the configurational entropy.", "heat_capacity_j_per_g_k": {"100 K": 0.193, "150 K": 0.222, "200 K": 0.236, "250 K": 0.243, "300 K": 0.246, "400 K": 0.25, "500 K": 0.252, "600 K": 0.253}, "vibrational_entropy_at_300_k_j_per_k_and_mole_of_atoms": 44.9, "zero_point_energy_mev_per_atom": 22.6}, "vibrations": {"method": "Our sums over the same harmonic r²SCAN+rVV10 modes and Allen–Feldman diffusivities of our DFT code, with the cells pooled. A participation ratio is 1 where all atoms share a mode's energy equally.", "known_error": "They weren't checked against measurements. In four cells of various glasses, VASP's wavenumbers agreed within about 5 cm⁻¹ (root mean square). So small a cell describes the lowest band poorly, and overstates a localised mode's participation ratio.", "columns": ["per cent of the modes", "their mean diffusivity in mm²/s", "per cent of the conductivity at 300 K", "their mean participation ratio at Γ", "per cent of the infrared intensity at Γ, by the Born charges of cells 1 and 6"], "by_wavenumber_per_cm": {"0 to 20": [3.3, 0.452, 14.8, 0.31, 1.4], "20 to 40": [10.6, 0.261, 27.3, 0.44, 3.7], "40 to 60": [13.1, 0.185, 23.8, 0.43, 5.8], "60 to 80": [12.8, 0.13, 16.3, 0.42, 6.3], "80 to 100": [10.3, 0.08, 8.0, 0.35, 11.1], "100 to 120": [6.3, 0.045, 2.7, 0.24, 4.7], "120 to 140": [3.8, 0.022, 0.8, 0.11, 6.1], "140 to 160": [3.0, 0.018, 0.5, 0.07, 9.4], "160 to 180": [5.5, 0.017, 0.9, 0.1, 16.2], "180 to 200": [9.4, 0.023, 2.0, 0.15, 12.5], "200 to 220": [9.3, 0.02, 1.7, 0.15, 10.1], "220 to 240": [7.5, 0.013, 0.9, 0.11, 8.1], "240 to 260": [4.0, 0.006, 0.2, 0.06, 3.6], "260 to 280": [0.8, 0.002, 0.0, 0.04, 1.0], "280 to 300": [0.1, 0.0, 0.0, 0.03, 0.0]}}, "run_times": ["r²SCAN+rVV10 relaxation, perturbation theory with a field and Allen–Feldman sums in our DFT code, 5 runs (100 atoms): 1,049 to 1,510 s each on 16 vCPUs (AMD EPYC).", "r²SCAN+rVV10 relaxation, perturbation theory and Allen–Feldman sums in our DFT code, 4 runs (100 atoms): 916 to 1,051 s each on 16 vCPUs (AMD EPYC)."]}